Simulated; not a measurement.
{"formula": "Ca2Bi2O5", "space_group": "P2_1/c", "property": "point defect", "of": {"defect": "Bi vacancy"}, "method": {"name": "r²SCAN supercell at one k-point, searched from several starting structures in PBEsol, corrected for its size, and set against HSE06's band edges", "program": "VASP 6.6.1, with our DFT code for the band edges and the permittivity, and pydefect 0.10.1 for the correction", "known_error": "This sort of defect wasn't checked systematically, but donors' levels deeper than 0.1 eV were 0.4 eV from measured ones on average, and anion vacancies' 0.6 eV, and localised holes were up to 0.8 eV too deep; formation energies were 0.5 eV off for Schottky and Frenkel pairs, nearly all in halides, and a like calculation of neutral oxygen vacancies was 0.8 eV off."}, "notes": ["Charges from +3 to −3 were calculated, in a supercell of 72 atoms whose images lie 10.6 Å apart. There, at one mean-value k-point, away from Γ, VASP relaxed 49 defect structures with PBEsol, and then, with r²SCAN, the best at each charge that the defect held. A relaxation stops, often at its first step in the second functional, once it is predicted to gain under 4 meV more in the first or 8 meV in the second, and that gain is counted. One that runs out of steps may have up to 50 meV left. The size correction (after Kumagai and Oba) uses a static permittivity taken as 28 to over 200 by axis. In our DFT code's perturbation theory with r²SCAN a polar vibration is imaginary, at 42i cm⁻¹, so the crystal has no static permittivity of its own, and that vibration is taken as real and very soft.", "The remaining notes are on the crystal's structure and ground state.", "With spin–orbit coupling a gap in r²SCAN is usually too narrow, so it needn't be nearer the real one than the gap without."], "caution": "Some of these results are doubtful; see the notes after them.", "values": {"host_band_gap_eV": 2.89, "stable_charges": null, "transition_levels": [{"charges": "0/-1", "above_valence_band_eV": null, "below_conduction_band_eV": null}, {"charges": "-1/-2", "above_valence_band_eV": null, "below_conduction_band_eV": null}, {"charges": "-2/-3", "above_valence_band_eV": 1.06, "below_conduction_band_eV": 1.83, "kind": "hole localised at the defect"}], "formation_energy_with_fermi_level_at_valence_band_top_eV": {"+1": 2.44, "0": null, "-1": 3.17, "-2": 3.83, "-3": 4.89}, "formation_energy_with_fermi_level_in_mid_gap_eV": 0.55, "growth_for_these_energies": {"favours_the_defect": "most", "chemical_potentials_from_elements_at_0_K_eV": {"Bi": -1.69}, "in_equilibrium_with": ["the phases into which the crystal would decompose, in its place", "O₂ gas at 1000 K and 1 bar", "solid CaO from the Materials Project", "solid CaBi₂O₄ from the Materials Project"]}, "opposite_growth": {"chemical_potentials_from_elements_at_0_K_eV": {"Bi": 0.0}, "in_equilibrium_with": ["the phases into which the crystal would decompose, in its place", "elemental Bi"], "adds_to_formation_energy_eV": 1.69}, "unpaired_electrons": {"-1": 0, "-2": 1, "-3": 0}, "capture_of_a_carrier": {"charge_before": -2, "captures": "electron", "zero_phonon_line_eV": 1.83, "relaxation_energy_eV": 0.9, "mean_phonon_energy_meV": 41, "huang_rhys_factor": 21.6, "classical_barrier_to_nonradiative_capture_eV": 0.24, "emission_peak_if_radiative_eV": 0.93, "emission_width_at_300_K_eV": 0.56}}, "structure": {"cell": {"a": 7.034, "b": 6.665, "c": 6.243, "beta": 104.15}, "sites": [["Ca", "4e", 0.3892, 0.0811, 0.2093], ["Bi", "4e", 0.1235, 0.6187, 0.2297], ["O", "2a", 0, 0, 0], ["O", "4e", 0.3104, 0.6779, 0.9396], ["O", "4e", 0.3339, 0.1041, 0.8197]], "relaxed_in": "r²SCAN", "starting_structure": "a guess, made by putting other elements into another crystal's structure, and relaxing or resizing it with learned potentials"}, "ground_state": {"method": "r²SCAN", "program": "our DFT code", "energy_above_hull_meV_per_atom": 51, "magnetic_order": "none"}, "notes_on_the_results": {"notes": ["By its imaginary polar vibration the perfect crystal would distort at 0 K, and these numbers are for the undistorted form.", "Aligned by the mean electrostatic potential, HSE06's valence-band top lies 0.41 eV below r²SCAN's, and its conduction-band bottom 0.15 eV above r²SCAN's, whose gap is 2.33 eV with the supercell's settings. These values leave out spin–orbit coupling, which narrows the ground state's gap by 0.15 eV. Unless it is said below, a deep level stays put while those edges move, so its depth changes by that edge's shift.", "The level (0/−1) isn't settled: at a charge of 0, its hole might trap itself in so polar a crystal, and no distortion that would trap it was calculated. Whatever that state's energy, the charges +1 and −1 cross 0.37 eV above the valence-band top and 2.52 eV below the conduction-band bottom, so the acceptor level is at least that deep. The level (−1/−2) isn't settled, since if the localised hole comes out too deep, it comes out too near the valence band. The crossing (−1/−3) doesn't depend on that, and lies 0.86 eV above the valence-band top. At the level (−2/−3) the hole is localised on a single O (one with 3 Ca neighbours). Its energy is taken from the orbital that it empties, in the distorted cell with that orbital filled, since r²SCAN would spread it out, and moves with the valence-band top from r²SCAN to HSE06.", "At a charge of −3, its 4 nearest O (at first 2.08 to 2.52 Å away) move by 0.1 to 0.3 Å outwards. At a charge of −1, its 4 nearest O (at first 2.08 to 2.52 Å away) move by up to 0.3 Å outwards and 0.3 Å inwards, and two O have formed a bond of 1.50 Å. At a charge of +1, one O atom nearby moves 2.8 Å, into the empty site, and then has 2 O at 1.44 to 1.49 Å. At a charge of −2 the defect has the localised hole. 79% of its orbital is on one O. The O's 3 bonds to Ca, of 2.15 to 2.23 Å, lengthen by between 0.06 and 0.09 Å.", "These energies put the crystal 51 meV per atom above its competing phases of other formulas, so it is taken as level with them, which narrows the chemical potentials' range or fixes them.", "At a charge of −2 the defect can capture an electron from the conduction-band bottom, which frees 1.83 eV. The atoms then move, by 5.0 amu^½ Å in mass-weighted distance, and give 0.90 eV to phonons, so the emission peaks at 0.93 eV. Of that relaxation, 0.31 eV is the correction for the cell's size, mostly for the ions' polarisation beyond it. The motion and its forces are only those within the cell. By the forces that set off that motion, the phonons' mean energy is 41 meV, and so the Huang–Rhys factor is 22. That makes the band 0.45 eV wide at half its height in the cold, and 0.56 eV at 300 K. The two states' parabolas cross 0.24 eV up, which is the classical barrier to capture without light. Any error in HSE06's gap passes into these energies. Stiff modes rule the phonons' mean energy, so the Huang–Rhys factor is a lower bound. In our tests in GaN, this method's emission peaks were 0.15 to 0.9 eV too low.", "At a charge of +3 at least one starting structure didn't settle, or rearranged the whole cell, and is left out. At a charge of −1 or above, the vacancy's holes can bond the anions around it in many ways. So further starting structures brought those anions together, or moved one towards the empty site. The most promising new structures, if any, were also relaxed in r²SCAN, and count where it finds them clearly lower. A still lower one isn't ruled out.", "These further numbers aren't settled. States at a charge of +3, +2 and 0 aren't counted, since this method can't put a further, loosely held hole on the same footing as the trapped first one. If they are counted, then by r²SCAN's own states, at +3, +2, +1, 0, −1, −2 and −3, without the trapped one, (+3/+2) lies 0.37 eV above the valence-band top, (+2/0) lies 0.38 eV above the valence-band top and (0/−1) lies 0.58 eV above the valence-band top.", "Whether the perfect crystal traps a hole as deeply isn't known. Whether a charge more positive than 0 is stable isn't known, since that turns on an energy that this method can't give.", "These numbers aren't settled, and are only for information. The charges that came out stable are +1, −1, −2 and −3. With the Fermi level at the valence-band top, the formation energy came out at 3.17 eV or less at a charge of 0. A bound isn't a run's energy, but that of the next charge with a weakly bound carrier added. Counted from the valence-band top, the runs put the level (+1/−1) at 0.37 eV and the level (−1/−2) at 0.66 eV.", "O₂ is taken as no richer than at 1000 K and 1 bar, and all else is at 0 K. With the Fermi level less than 1.26 eV below the conduction-band bottom its energy is below zero, so it would form until it had pushed the Fermi level back. No growth is in equilibrium with so unstable a crystal. Its own atoms' chemical potentials are on average 0.05 eV higher than those that are used, and one element's may be many times that, which would shift the formation energies, but not the levels.", "The charge −2 is stable by only 0.20 eV, which is within this method's error, so it may not be stable at all. Only the nearest neighbours are listed, so longer bonds may be left out. In such a compound of Bi, HSE06's gap may be too wide as well as too narrow, and the levels' depths err with it. The edges' error also passes into the formation energies of charged states, and of those with a shallow or localised carrier.", "The remaining notes are on the crystal's structure and ground state.", "Another structure of this formula, one from the Materials Project in space group P-1, lies 44 meV per atom below the crystal.", "Without spin–orbit coupling, a wide gap in r²SCAN of an oxide of Bi is typically within about 10% of the measured edge of absorption."]}, "run_times": {"this_property": ["Our DFT code, r²SCAN single point (18 atoms, 36 k-points): 10 s on 4 vCPUs (Intel Xeon).", "Our DFT code, HSE06 single point (18 atoms, 36 k-points): 81 s on 16 vCPUs (AMD EPYC).", "Our DFT code, r²SCAN single point with band energies (18 atoms, 80 k-points, bands at 4 k-points): 19 s on 4 vCPUs (Intel Xeon).", "Our DFT code, r²SCAN DFPT Γ-point phonons, permittivity and Born charges with their ground state (18 atoms, 60 k-points, further k-points of its own for the field's response): 74 s on 16 vCPUs (AMD EPYC).", "pydefect, finite-size charge corrections, 63 runs: 2 to 5 s each on 4 vCPUs, summing to 3.7 min.", "Its runs, timed or not, include those on the perfect crystal, and any on an element, but not those behind its hull of competing phases."]}}